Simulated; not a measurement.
{"formula": "Co2MnGe", "space_group": "Fm-3m", "property": "surface energy and work function", "of": {"face": "(1 0 0)", "terminations": ["2 Co, with MnGe at 1.42 Å beneath it as cut", "MnGe, with 2 Co at 1.42 Å beneath it as cut"]}, "method": {"name": "r²SCAN on a slab", "program": "dft", "known_error": "In our r²SCAN tests on four faces of Fe and Ni, work functions were 0.25 to 1.0 eV too low, and Fe's mean surface energy matched measurement; other magnets' are untested."}, "notes": ["The slab was started in the crystal's magnetic order, and no other was tried at the face.", "The surface stress is rough: in our test on one face of a metal, it went from 0.8 to 1.9 N/m with the mesh and the thickness.", "The moments are sizes, for each element's outermost atoms, however deep those lie. Each is within a sphere whose radius is about 0.4 of its atom's shortest bond, so a change in that bond at the face changes the value by that alone.", "The cut breaks 24.8 Co–Ge (2.46 Å), 24.8 Co–Mn (2.46 Å), 12.4 Co–Co (2.84 Å) and 12.4 Mn–Ge (2.84 Å) bonds per nm², for the two new faces together.", "The slab's two sides differ, so its energy and stress are their means, and any pair of numbers is in the order of the terminations.", "The slab is bare and stoichiometric. A learned potential (PET-OMat) chose its cut and starting positions, from which r²SCAN relaxed it, with its middle held. A reconstruction may have been missed, and no other thickness was tried.", "The remaining notes are on the crystal's structure and ground state.", "r²SCAN can give a metal moments that are too large, or that the real one lacks, and can choose the wrong order."], "values": {"mean_surface_energy_J_per_m2": 2.2, "work_function_eV": [4.19, 3.74], "mean_tensile_surface_stress_averaged_over_directions_N_per_m": 2.8, "outer_atoms_move_out_from_slab_middle_A": [{"Co": 0.13}, {"Mn": 0.09, "Ge": -0.06}], "moment_within_spheres_of_topmost_atoms_μB": [{"Co": 1.89, "Mn": 3.41}, {"Co": 1.22, "Mn": 3.86}], "their_moment_within_spheres_in_the_crystal_μB": [{"Co": 1.04, "Mn": 3.17}, {"Co": 1.04, "Mn": 3.17}]}, "structure": {"cell": {"a": 5.685}, "sites": [["Co", "8c", 0.25, 0.25, 0.25], ["Mn", "4a", 0, 0, 0], ["Ge", "4b", 0.5, 0.5, 0.5]], "relaxed_in": "r²SCAN", "starting_structure": "a calculated one from the Materials Project", "slab": {"atoms": 16, "thickness_A": 11.4, "surface_cell": {"a": 4.02, "b": 4.02, "gamma": 90.0}}}, "ground_state": {"method": "r²SCAN", "program": "dft", "energy_above_hull_meV_per_atom": 0, "magnetic_order": "ferromagnetic"}, "run_times": {"this_property": ["The learned potential PET-OMat, screening and relaxations of candidate slabs, 3 runs (at most 96 atoms): from 19 s (1 face) to 69 s (7 faces) on 16 vCPUs, summing to 1.9 min.", "r²SCAN relaxation in a fixed cell, 5 runs (spin-polarised, cell with vacuum): from 4.7 min (16 atoms, 81 k-points, 6 steps) to 21 min (32 atoms, 54 k-points, 6 steps) on 16 vCPUs (AMD EPYC), summing to 67 min.", "r²SCAN single point, 6 runs (spin-polarised): from 50 s (16 atoms, 196 k-points, cell with vacuum) to 19 min (32 atoms, 112 k-points, cell with vacuum) on 16 vCPUs, summing to 34 min.", "r²SCAN single point, 3 runs (4 atoms, spin-polarised): from 72 s (4,508 k-points) to 3.1 min (4,620 k-points) on 4 vCPUs, summing to 6.9 min.", "r²SCAN relaxation in a fixed cell, with its SCF unconverged (16 atoms, 81 k-points, spin-polarised, cell with vacuum, 1 step): 2.0 min on 16 vCPUs (AMD EPYC).", "Together these used 28 vCPU-hours.", "These runs were for 5 cuts of its faces together."]}}